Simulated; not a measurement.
{"formula": "La13Gd3O24", "space_group": "P1", "property": "electric field gradients and quadrupole couplings", "method": {"name": "r²SCAN", "program": "dft", "known_error": "In our tests on 74 crystals, none a known magnet or with a U, 83 quadrupole couplings lay typically 10% from the measured ones, but small ones can be far off, and in four salts with nearly degenerate d orbitals Fe's Mössbauer splittings were mostly 1.6 to 3 times too large."}, "notes": ["The gradients are for atoms at rest. Vzz is the tensor's principal value of largest size. A coupling is the size of eQVzz/h, for the isotope's tabulated quadrupole moment Q (Stone, IAEA, INDC(NDS)-0833, 2021). A site's number counts its element's sites in the structure's order.", "Spin–orbit coupling is left out, which can move the gradients at and beside Gd. In our tests it moved some heavy elements' by next to nothing, and Bi's in Bi₂Se₃ by over half.", "The gradient at Gd1, Gd2 and Gd3 is less sure than the known error says: in our tests on three metals, Gd's was 0.4 to 1.6 times the measured one.", "The gradients are those of the magnetic state, whose order, uneven filling of the orbitals or slight distortion can give a site a gradient or an asymmetry that the structure's symmetry forbids. Where it makes a site's atoms differ, the largest is given. An NQR line leaves out the hyperfine field of that order, which would split it.", "The remaining notes are on the crystal's structure and ground state.", "The gap in r²SCAN is typically 20 to 30% too narrow, by our tests.", "r²SCAN can choose the wrong magnetic order, or give one to a crystal that really has none."], "caution": "Some of these results are doubtful; see the notes after them.", "values": {"sites": {"La1": {"Vzz_1e21_V_per_m2": -13.2, "asymmetry": 0.36, "Vzz_axis": "at 37° to its shortest bond (to O)", "isotope": "139La", "quadrupole_coupling_size_MHz": 65.9, "highest_NQR_line_MHz": 13.9}, "La2": {"Vzz_1e21_V_per_m2": -10.9, "asymmetry": 0.39, "Vzz_axis": "at 44° to its shortest bond (to O)", "isotope": "139La", "quadrupole_coupling_size_MHz": 54.1, "highest_NQR_line_MHz": 11.4}, "La3": {"Vzz_1e21_V_per_m2": 27.1, "asymmetry": 0.01, "Vzz_axis": "at 65° to its shortest bond (to O)", "isotope": "139La", "quadrupole_coupling_size_MHz": 135, "highest_NQR_line_MHz": 28.9}, "La4": {"Vzz_1e21_V_per_m2": 24.8, "asymmetry": 0.09, "Vzz_axis": "along c", "isotope": "139La", "quadrupole_coupling_size_MHz": 123, "highest_NQR_line_MHz": 26.4}, "La5": {"Vzz_1e21_V_per_m2": -12.5, "asymmetry": 0.48, "Vzz_axis": "at 42° to its shortest bond (to O)", "isotope": "139La", "quadrupole_coupling_size_MHz": 62.2, "highest_NQR_line_MHz": 13.0}, "La6": {"Vzz_1e21_V_per_m2": -12.3, "asymmetry": 0.5, "Vzz_axis": "at 41° to its shortest bond (to O)", "isotope": "139La", "quadrupole_coupling_size_MHz": 61.5, "highest_NQR_line_MHz": 12.8}, "La7": {"Vzz_1e21_V_per_m2": -13.4, "asymmetry": 0.36, "Vzz_axis": "at 44° to its shortest bond (to O)", "isotope": "139La", "quadrupole_coupling_size_MHz": 66.6, "highest_NQR_line_MHz": 14.1}, "La8": {"Vzz_1e21_V_per_m2": -12.6, "asymmetry": 0.54, "Vzz_axis": "at 45° to its shortest bond (to O)", "isotope": "139La", "quadrupole_coupling_size_MHz": 62.8, "highest_NQR_line_MHz": 13.1}, "La9": {"Vzz_1e21_V_per_m2": -13.1, "asymmetry": 0.45, "Vzz_axis": "at 40° to its shortest bond (to O)", "isotope": "139La", "quadrupole_coupling_size_MHz": 65.3, "highest_NQR_line_MHz": 13.7}, "La10": {"Vzz_1e21_V_per_m2": 24.8, "asymmetry": 0.07, "Vzz_axis": "along a", "isotope": "139La", "quadrupole_coupling_size_MHz": 123, "highest_NQR_line_MHz": 26.4}, "La11": {"Vzz_1e21_V_per_m2": 24.8, "asymmetry": 0.07, "Vzz_axis": "along b", "isotope": "139La", "quadrupole_coupling_size_MHz": 124, "highest_NQR_line_MHz": 26.5}, "La12": {"Vzz_1e21_V_per_m2": -11.8, "asymmetry": 0.35, "Vzz_axis": "at 75° to its shortest bond (to O)", "isotope": "139La", "quadrupole_coupling_size_MHz": 58.7, "highest_NQR_line_MHz": 12.4}, "La13": {"Vzz_1e21_V_per_m2": -11.9, "asymmetry": 0.19, "Vzz_axis": "at 79° to its shortest bond (to O)", "isotope": "139La", "quadrupole_coupling_size_MHz": 59.1, "highest_NQR_line_MHz": 12.6}, "Gd1": {"Vzz_1e21_V_per_m2": -11.3, "asymmetry": 0.16, "isotope": "155Gd", "quadrupole_coupling_size_MHz": 348, "highest_NQR_line_MHz": 175}, "Gd2": {"Vzz_1e21_V_per_m2": -10.7, "asymmetry": 0.07, "isotope": "155Gd", "quadrupole_coupling_size_MHz": 330, "highest_NQR_line_MHz": 165}, "Gd3": {"Vzz_1e21_V_per_m2": -11.2, "asymmetry": 0.26, "isotope": "155Gd", "quadrupole_coupling_size_MHz": 345, "highest_NQR_line_MHz": 175}, "O1": {"Vzz_1e21_V_per_m2": -1.15, "asymmetry": 0.15, "isotope": "17O", "quadrupole_coupling_size_MHz": 0.714, "highest_NQR_line_MHz": 0.213}, "O2": {"Vzz_1e21_V_per_m2": -0.96, "asymmetry": 0.71, "isotope": "17O", "quadrupole_coupling_size_MHz": 0.592, "highest_NQR_line_MHz": 0.164}, "O3": {"Vzz_1e21_V_per_m2": -0.99, "asymmetry": 0.37, "isotope": "17O", "quadrupole_coupling_size_MHz": 0.615, "highest_NQR_line_MHz": 0.18}, "O4": {"Vzz_1e21_V_per_m2": 0.96, "asymmetry": 0.97, "isotope": "17O", "quadrupole_coupling_size_MHz": 0.591, "highest_NQR_line_MHz": 0.157}, "O5": {"Vzz_1e21_V_per_m2": -1.36, "asymmetry": 0.63, "isotope": "17O", "quadrupole_coupling_size_MHz": 0.842, "highest_NQR_line_MHz": 0.237}, "O6": {"Vzz_1e21_V_per_m2": -1.16, "asymmetry": 0.91, "isotope": "17O", "quadrupole_coupling_size_MHz": 0.717, "highest_NQR_line_MHz": 0.192}, "O7": {"Vzz_1e21_V_per_m2": -0.94, "asymmetry": 0.9, "isotope": "17O", "quadrupole_coupling_size_MHz": 0.582, "highest_NQR_line_MHz": 0.157}, "O8": {"Vzz_1e21_V_per_m2": -0.94, "asymmetry": 0.95, "isotope": "17O", "quadrupole_coupling_size_MHz": 0.583, "highest_NQR_line_MHz": 0.155}, "O9": {"Vzz_1e21_V_per_m2": -1.31, "asymmetry": 0.6, "isotope": "17O", "quadrupole_coupling_size_MHz": 0.813, "highest_NQR_line_MHz": 0.23}, "O10": {"Vzz_1e21_V_per_m2": -1.17, "asymmetry": 0.43, "isotope": "17O", "quadrupole_coupling_size_MHz": 0.725, "highest_NQR_line_MHz": 0.21}, "O11": {"Vzz_1e21_V_per_m2": -1.06, "asymmetry": 0.5, "isotope": "17O", "quadrupole_coupling_size_MHz": 0.656, "highest_NQR_line_MHz": 0.188}, "O12": {"Vzz_1e21_V_per_m2": -1.12, "asymmetry": 0.8, "isotope": "17O", "quadrupole_coupling_size_MHz": 0.692, "highest_NQR_line_MHz": 0.189}, "O13": {"Vzz_1e21_V_per_m2": -0.99, "asymmetry": 0.76, "isotope": "17O", "quadrupole_coupling_size_MHz": 0.611, "highest_NQR_line_MHz": 0.168}, "O14": {"Vzz_1e21_V_per_m2": -1.14, "asymmetry": 0.41, "isotope": "17O", "quadrupole_coupling_size_MHz": 0.704, "highest_NQR_line_MHz": 0.205}, "O15": {"Vzz_1e21_V_per_m2": -1.0, "asymmetry": 0.98, "isotope": "17O", "quadrupole_coupling_size_MHz": 0.62, "highest_NQR_line_MHz": 0.165}, "O16": {"Vzz_1e21_V_per_m2": -0.98, "asymmetry": 0.34, "isotope": "17O", "quadrupole_coupling_size_MHz": 0.604, "highest_NQR_line_MHz": 0.177}, "O17": {"Vzz_1e21_V_per_m2": 0.97, "asymmetry": 0.93, "isotope": "17O", "quadrupole_coupling_size_MHz": 0.603, "highest_NQR_line_MHz": 0.161}, "O18": {"Vzz_1e21_V_per_m2": -1.05, "asymmetry": 0.68, "isotope": "17O", "quadrupole_coupling_size_MHz": 0.65, "highest_NQR_line_MHz": 0.182}, "O19": {"Vzz_1e21_V_per_m2": -1.0, "asymmetry": 0.31, "isotope": "17O", "quadrupole_coupling_size_MHz": 0.617, "highest_NQR_line_MHz": 0.182}, "O20": {"Vzz_1e21_V_per_m2": -1.17, "asymmetry": 0.72, "isotope": "17O", "quadrupole_coupling_size_MHz": 0.723, "highest_NQR_line_MHz": 0.2}, "O21": {"Vzz_1e21_V_per_m2": -1.07, "asymmetry": 0.56, "isotope": "17O", "quadrupole_coupling_size_MHz": 0.662, "highest_NQR_line_MHz": 0.188}, "O22": {"Vzz_1e21_V_per_m2": -1.13, "asymmetry": 0.73, "isotope": "17O", "quadrupole_coupling_size_MHz": 0.7, "highest_NQR_line_MHz": 0.194}, "O23": {"Vzz_1e21_V_per_m2": -1.08, "asymmetry": 0.2, "isotope": "17O", "quadrupole_coupling_size_MHz": 0.666, "highest_NQR_line_MHz": 0.198}, "O24": {"Vzz_1e21_V_per_m2": -1.06, "asymmetry": 0.87, "isotope": "17O", "quadrupole_coupling_size_MHz": 0.659, "highest_NQR_line_MHz": 0.178}}}, "structure": {"cell": {"a": 9.745, "b": 9.745, "c": 9.749, "alpha": 109.39, "beta": 109.36, "gamma": 109.35}, "sites": [["La", "1a", 0, 0, 0], ["La", "1a", 0.0005, 0.5007, 0.4927], ["La", "1a", 0.2488, 0.7742, 0.0276], ["La", "1a", 0.2489, 0.2748, 0.5248], ["La", "1a", 0.2789, 0.0292, 0.8045], ["La", "1a", 0.4693, 0.7459, 0.7748], ["La", "1a", 0.4973, 0.0503, 0.551], ["La", "1a", 0.5256, 0.3094, 0.2746], ["La", "1a", 0.7203, 0.5273, 0.7506], ["La", "1a", 0.7492, 0.776, 0.5222], ["La", "1a", 0.7522, 0.2866, 0.0269], ["La", "1a", 0.7782, 0.0241, 0.3004], ["La", "1a", 0.9761, 0.2516, 0.7779], ["Gd", "1a", 0.0293, 0.8047, 0.2744], ["Gd", "1a", 0.2201, 0.5291, 0.2443], ["Gd", "1a", 0.5002, 0.5598, 0.0589], ["O", "1a", 0.0102, 0.0403, 0.2595], ["O", "1a", 0.0168, 0.0185, 0.7565], ["O", "1a", 0.0198, 0.2902, 0.5615], ["O", "1a", 0.2115, 0.7495, 0.7576], ["O", "1a", 0.2297, 0.509, 0.9939], ["O", "1a", 0.2297, 0.0236, 0.5431], ["O", "1a", 0.2631, 0.5182, 0.4894], ["O", "1a", 0.2766, 0.0447, 0.0642], ["O", "1a", 0.282, 0.7966, 0.2931], ["O", "1a", 0.4762, 0.5417, 0.2919], ["O", "1a", 0.4799, 0.2653, 0.489], ["O", "1a", 0.4875, 0.5051, 0.8005], ["O", "1a", 0.5063, 0.3136, 0.0145], ["O", "1a", 0.5165, 0.8081, 0.0539], ["O", "1a", 0.5218, 0.0123, 0.788], ["O", "1a", 0.7129, 0.0063, 0.5111], ["O", "1a", 0.7232, 0.7881, 0.768], ["O", "1a", 0.7372, 0.2401, 0.2523], ["O", "1a", 0.762, 0.313, 0.7924], ["O", "1a", 0.7763, 0.7546, 0.2736], ["O", "1a", 0.7856, 0.5458, 0.5358], ["O", "1a", 0.9806, 0.7382, 0.0068], ["O", "1a", 0.9862, 0.5534, 0.2656], ["O", "1a", 1.0008, 0.2607, 0.0472]], "relaxed_in": "r²SCAN", "starting_structure": "a guess, made by putting other elements into another crystal's structure, and relaxing or resizing it with learned potentials"}, "ground_state": {"method": "r²SCAN", "program": "dft", "energy_above_hull_meV_per_atom": 10, "magnetic_order": "ferrimagnetic", "kind_of_order_is_decided_in_this_method": false}, "notes_on_the_results": {"notes": ["Where the asymmetry is near 1, Vzz's sign and axis say little.", "The remaining notes are on the crystal's structure and ground state.", "The magnetic order is undecided, since the lowest states are too close to rank with confidence."]}, "run_times": {"this_property": ["r²SCAN single point with electric field gradients (40 atoms, 4×4×4 k-mesh, spin-polarised): 3.9 min on 16 vCPUs (AMD EPYC)."]}}